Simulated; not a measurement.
{"formula": "Na4MgTeO6", "space_group": "C2", "property": "point defect", "of": {"defect": "F on O's site", "site": ["O", "4c", 0.2361, 0.351, 0.709]}, "method": {"name": "HSE06 supercell at one k-point, with the atoms held where r²SCAN left them after a search in PBEsol, and corrected for its size", "program": "VASP 6.6.1, with our DFT code for the band gap and the permittivities, and pydefect 0.10.1 for the correction"}, "notes": ["VASP then ran HSE06 on three of the defect's structures and on the perfect cell, with the atoms held. Those are the states that were stable in r²SCAN or might become so, and the hybrid hasn't tested any other charge. The valence-band top is the perfect cell's highest level, moved by r²SCAN's step from its k-point to the true top, and the gap of 4.6 eV is HSE06's by our DFT code. These values leave out spin–orbit coupling, which hardly changes the ground state's gap.", "Only the nearest neighbours are listed, so longer bonds may be left out.", "The remaining notes are on the crystal's structure and ground state.", "The gap in r²SCAN is typically 20 to 30% too narrow, by our tests."], "caution": "Some of these results are doubtful; see the notes after them.", "values": {"host_band_gap_eV": 4.6, "stable_charges": [1, 0, -1], "transition_levels": [{"charges": "+1/0", "above_valence_band_eV": 3.4, "below_conduction_band_eV": 1.21}, {"charges": "0/-1", "above_valence_band_eV": 3.74, "below_conduction_band_eV": 0.87}]}, "structure": {"cell": {"a": 5.449, "b": 9.397, "c": 5.67, "beta": 109.25}, "sites": [["Na", "2a", 0, 0, 0], ["Na", "2a", 0, 0.3177, 0], ["Na", "2a", 0, 0.6637, 0], ["Na", "2b", 0, 0.1597, 0.5], ["Mg", "2b", 0, 0.8273, 0.5], ["Te", "2b", 0, 0.4927, 0.5], ["O", "4c", 0.2001, 0.6477, 0.7077], ["O", "4c", 0.225, 0.4811, 0.296], ["O", "4c", 0.2361, 0.351, 0.709]], "relaxed_in": "r²SCAN", "starting_structure": "a guess, made by putting other elements into another crystal's structure, and relaxing or resizing it with learned potentials"}, "ground_state": {"method": "r²SCAN", "program": "our DFT code", "energy_above_hull_meV_per_atom": 0, "magnetic_order": "none"}, "notes_on_the_results": {"notes": ["Charges from +1 to −1 were calculated, in a supercell of 96 atoms whose images lie 10.9 Å apart. There, at one mean-value k-point, away from Γ, VASP relaxed 13 defect structures with PBEsol, and then, with r²SCAN, the best at each charge that the defect held. A relaxation stops, often at its first step in the second functional, once it is predicted to gain under 4 meV more in the first or 8 meV in the second, and that gain is counted. One that runs out of steps may have up to 50 meV left. The size correction (after Kumagai and Oba) uses a static permittivity of 6.8 to 10.8 by axis. Of three sites it is on the one that is lowest at a charge of +1, by 0.00 and 0.06 eV in PBEsol. Its other charges were started only there, and on another site its levels may differ.", "As the Fermi level rises through the gap, the defect's charge goes from +1 to 0, then −1. (+1/0) lies 3.40 eV above the valence-band top and 1.21 eV below the conduction-band bottom. (0/−1) lies 3.74 eV above the valence-band top and 0.87 eV below the conduction-band bottom.", "Counting from the valence-band top, the study from r²SCAN's energies, in the same gap, has (+1/0) at 3.32 eV; (0/−1) at 3.74 eV.", "At a charge of +1, it has 4 Na at 2.27 to 2.46 Å, 1 Te at 2.27 Å, 1 Mg at 2.31 Å and 1 O at 2.65 Å, where O had 1 Te at 1.96 Å, 1 Mg at 2.16 Å, 4 Na at 2.28 to 2.51 Å and 1 O at 2.63 Å. At a charge of 0, with one unpaired electron and 93% of the atoms' spin on one Te and four O, it has 1 Mg at 2.16 Å, 4 Na at 2.17 to 2.45 Å and 1 Te at 2.62 Å, where O had 1 Te at 1.96 Å, 1 Mg at 2.16 Å and 4 Na at 2.28 to 2.51 Å, and lies 0.5 Å off the site. At a charge of −1, it has 4 Na at 2.10 to 2.53 Å and 1 Mg at 2.10 Å, where O had 1 Te at 1.96 Å, 1 Mg at 2.16 Å and 4 Na at 2.28 to 2.51 Å (of which 1 Te is now 2.69 Å away), and lies 0.7 Å off the site.", "At a charge of −1, HSE06 leaves a force of 0.7 eV/Å, net of any in the perfect cell, on an atom, so that state might gain up to some tenths of an eV by relaxing.", "HSE06 often makes so wide a gap too narrow, by a few tenths of an eV or, in the widest, by over 2 eV, so levels may lie further from one edge or both than is given, and one just inside the true gap may be missed.", "Another form of this crystal is 1 meV per atom lower, so this one may be unstable to a distortion that this supercell can't hold."], "on_the_method": {"known_error": "Twenty donors' levels were 0.13 eV from measured ones on average, but the eight deeper than 0.1 eV were 0.3 off and the worst 1.2."}}, "run_times": {"this_property": ["Our DFT code, r²SCAN single point (12 atoms, 84 k-points): 12 s on 4 vCPUs (Intel Xeon).", "Our DFT code, HSE06 single point with band energies (12 atoms, 36 k-points, bands at 1 k-point): 48 s on 16 vCPUs (Intel Xeon).", "Our DFT code, r²SCAN single point with band energies (12 atoms, 135 k-points, bands at 4 k-points): 17 s on 4 vCPUs (Intel Xeon).", "Our DFT code, r²SCAN DFPT Γ-point phonons, permittivity and Born charges with their ground state (12 atoms, 84 k-points, further k-points of its own for the field's response): 41 s on 16 vCPUs (Intel Xeon).", "pydefect, finite-size charge corrections, 14 runs: 2 to 3 s each on 4 vCPUs, summing to 35 s.", "Its runs, timed or not, include those on the perfect crystal, and the semilocal search for the defect's structures."]}}